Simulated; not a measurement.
{"formula": "La3Mg2Ga", "space_group": "P-3m1", "property": "Bader charges", "method": {"name": "r²SCAN, with Bader's analysis of the density", "program": "our DFT code", "known_error": "In our tests on over 100 crystals, our DFT code's and VASP's mean charges of an element differed by 0.01 e in the median, and by about 0.3 e at most, in perchlorates, where our DFT code's match a calculation with all the electrons."}, "notes": ["Sites are numbered by element in the order of the structure's list, and are given only where an element's atoms differ by 0.05 e or more.", "A Bader charge is not an oxidation state: in a salt it's usually smaller, and in an alloy it also counts how the atoms share the space.", "Our own script averages the atoms' charges, and gives any maximum of the density on a bond between two like atoms of a non-metal or metalloid to those atoms.", "Electrons between the atoms, as in an electride, count as an atom's unless the density has a maximum there."], "caution": "The crystal's structure or ground state is in some doubt; see the notes after the results.", "structure": {"cell": {"a": 5.511, "c": 6.744}, "sites": [["La", "1a", 0, 0, 0], ["La", "2d", "1/3", "2/3", 0.3529], ["Mg", "2d", "1/3", "2/3", 0.8566], ["Ga", "1b", 0, 0, 0.5]], "relaxed_in": "r²SCAN", "starting_structure": "a guess, made by putting other elements into a known structure and scaling its cell"}, "values": {"mean_charges_e": {"La": 0.83, "Mg": -0.41, "Ga": -1.67}, "charges_of_unlike_sites_e": {"La1": 0.74, "La2": 0.88}, "mean_basin_volumes_Å3": {"La": 29.7, "Mg": 26.3, "Ga": 35.7}}, "ground_state": {"method": "r²SCAN", "program": "our DFT code", "energy_above_hull_meV_per_atom": 43, "magnetic_order": "none"}, "notes_on_the_results": {"notes": ["The remaining notes are on the crystal's structure and ground state.", "Another structure of this formula, one from Alexandria in space group Cmmm, lies 11 meV per atom below the crystal."]}, "run_times": {"this_property": ["Our DFT code, r²SCAN single point with Bader charges (6 atoms, 486 k-points): 17 s on 4 vCPUs (Intel Xeon)."]}}